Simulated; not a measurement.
{"formula": "AlNbO4", "space_group": "C2/m", "property": "orbital make-up of the electronic states", "method": {"name": "r²SCAN, with Löwdin's projections of the states", "program": "our DFT code", "known_error": "In our tests on 61 crystals, our DFT code and VASP agreed within 0.05 eV on a centre and 1 point on a share nine times in ten, but another choice of orbitals often changes a share by 10 to 60% of itself, and typically moves a centre by 0.1 eV, or by 0.3 for an early metal's d and 0.7 for a metal's p."}, "notes": ["Our DFT code projects the states on free atoms' orbitals, made orthogonal by Löwdin's method, and our own script averages over energy, so counts and shares are approximate.", "A shell's centre is the mean energy of the middle 80% of its filled states, over all its element's atoms, and its marks are the means around their 10% and 90% points. Its count includes its share of the bonds, so a formally empty shell has one too.", "What a shell has below the lowest energy that is counted, as in the 2s bands of N, O and F, is left out, so its count can be short.", "Energies are from the valence-band top, and states are counted down to −12 eV. A shell may have gaps between its marks, so its centre is a mean and needn't be a level. Weight in a distant band can pull a mark far out, and the centre too.", "The shares of the highest filled and the lowest empty state are means over any states that are degenerate with them. Those within 0.3 eV can differ, since a flatter band nearby can outweigh that state.", "The rest of the states lies in shells that aren't named, such as most elements' outer s, or in no orbital, as between the atoms. Most metals' empty p shells aren't projected on, so their neighbours' counts and shares take in part of that weight.", "The remaining notes are on the crystal's structure and ground state.", "In a wide-gap oxide of Ti, V, Nb, Ta, Mo or W, the gap in r²SCAN is typically 0 to 15% below the measured edge of absorption, by our tests."], "structure": {"cell": {"a": 12.135, "b": 3.766, "c": 6.482, "beta": 107.76}, "sites": [["Al", "4i", 0.2021, 0, 0.3235], ["Nb", "4i", 0.1047, 0, 0.7369], ["O", "4i", 0.0572, 0, 0.3624], ["O", "4i", 0.1409, 0, 0.0265], ["O", "4i", 0.2631, 0, 0.6417], ["O", "4i", 0.3576, 0, 0.2965]], "relaxed_in": "r²SCAN", "starting_structure": "a calculated one from the Materials Project"}, "values": {"filled_shells": {"Al 3p": {"electrons_per_atom": 0.6, "centre_eV": -3.56, "lower_mark_eV": -5.1, "upper_mark_eV": -1.5}, "Nb 4d": {"electrons_per_atom": 2.5, "centre_eV": -3.43, "lower_mark_eV": -5.2, "upper_mark_eV": -1.4}, "O 2p": {"electrons_per_atom": 4.9, "centre_eV": -2.22, "lower_mark_eV": -4.8, "upper_mark_eV": -0.4}}, "shares_within_0.3_eV_of_the_valence_band_top_percent": {"O 2p": 97, "Nb 4d": 1, "the rest": 2}, "shares_within_0.3_eV_of_the_conduction_band_bottom_percent": {"Nb 4d": 79, "O 2p": 16, "Al 3p": 1, "the rest": 4}, "shares_of_the_highest_filled_state_percent": {"O 2p": 98, "the rest": 1}, "shares_of_the_lowest_empty_state_percent": {"Nb 4d": 82, "O 2p": 16, "the rest": 2}}, "ground_state": {"method": "r²SCAN", "program": "our DFT code", "energy_above_hull_meV_per_atom": 0, "magnetic_order": "none"}, "run_times": {"this_property": ["Our DFT code, r²SCAN single point with density of states (12 atoms, 196 k-points, 2,304-point k-mesh for the density of states): 15 s on 16 vCPUs (AMD EPYC)."]}}